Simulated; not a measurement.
{"material": "amorphous Fe₆₂Si₂₀Zr₁₀B₈", "nominal_atomic_percent": {"B": 8.0, "Fe": 62.0, "Si": 20.0, "Zr": 10.0}, "how_its_cells_were_made": "The learned potential PET-OMat-S 1.0 cooled 4 melts of about 100 atoms (starting temperature 2900 to 3300 K) at 80 to 91 K/ps, with its pressure corrected to DFT's, to 45% of their starting temperature, and then to 300 K in a few ps. VASP, in r²SCAN at one k-point, with collinear spin from a ferromagnetic start, then relaxed each glass's atoms and volume at 0 K. So fast a quench leaves more disorder than a real glass has, and the composition may really crystallise or unmix.", "cell": "Number 2 of 3. One cell's values scatter about the glass's.", "atoms_in_the_cell": {"B": 8, "Fe": 62, "Si": 20, "Zr": 10}, "structure": {"method": "A learned potential's quench, relaxed in r²SCAN by VASP.", "cubic_cell_side_angstrom": 10.744, "positions_angstrom": {"B": [[4.49, 8.32, 2.05], [1.7, 1.69, 4.35], [3.07, 7.2, 4.8], [5.97, 8.79, 5.86], [6.75, 8.19, 7.32], [7.71, 0.42, 8.16], [8.48, 1.23, 6.68], [8.38, 4.15, 7.49]], "Fe": [[9.63, 9.58, 5.17], [7.77, 7.44, 5.61], [7.11, 7.03, 10.33], [8.6, 7.19, 1.49], [9.58, 4.41, 9.11], [0.16, 6.76, 1.91], [4.5, 5.47, 3.87], [3.6, 8.62, 6.47], [5.25, 10.12, 2.88], [5.35, 9.32, 0.15], [3.53, 3.55, 9.63], [6.05, 1.91, 3.51], [7.3, 9.39, 4.13], [2.91, 0.26, 5.51], [7.92, 2.39, 8.54], [8.99, 0.29, 10.26], [10.22, 7.24, 5.79], [6.66, 8.4, 2.09], [7.56, 10.03, 6.48], [1.06, 0.02, 3.12], [9.62, 8.48, 9.74], [5.06, 7.89, 4.11], [6.5, 1.86, 6.52], [2.33, 10.59, 7.85], [0.81, 8.02, 3.95], [5.34, 7.62, 8.8], [10.44, 2.35, 9.8], [10.05, 2.72, 7.3], [7.46, 9.28, 8.91], [3.5, 4.85, 1.38], [3.4, 7.46, 0.4], [8.72, 2.98, 5.34], [7.44, 0.51, 1.74], [1.44, 5.69, 4.54], [9.9, 9.35, 1.77], [3.55, 1.95, 7.74], [2.9, 6.84, 2.71], [3.39, 9.05, 9.41], [1.7, 7.04, 6.47], [0.05, 6.54, 8.36], [6.61, 0.72, 10.11], [3.47, 1.07, 3.37], [5.48, 6.38, 1.6], [1.03, 7.68, 10.5], [5.32, 6.87, 6.47], [3.02, 9.2, 3.83], [0.01, 2.5, 3.21], [6.98, 6.55, 3.58], [6.86, 4.66, 8.97], [4.66, 4.76, 7.88], [3.3, 10.15, 1.41], [9.84, 5.09, 6.46], [5.24, 10.6, 5.11], [2.36, 3.58, 3.93], [10.12, 3.89, 1.09], [8.13, 6.38, 8.01], [8.36, 2.67, 2.64], [7.75, 0.94, 4.69], [3.01, 6.62, 8.48], [10.46, 1.09, 5.25], [7.91, 4.96, 1.03], [3.91, 0.84, 9.97]], "Si": [[9.36, 0.36, 3.26], [1.17, 9.42, 5.88], [9.68, 6.19, 10.52], [4.99, 1.01, 1.34], [1.21, 4.68, 2.36], [3.48, 5.46, 5.97], [9.14, 7.86, 3.63], [5.55, 2.5, 8.62], [1.51, 1.75, 6.65], [9.08, 8.43, 7.38], [4.62, 5.67, 10.12], [10.28, 1.33, 1.24], [4.3, 3.24, 2.76], [8.36, 2.62, 0.12], [6.6, 4.3, 2.99], [1.33, 8.54, 8.31], [7.85, 9.26, 0.4], [1.8, 1.89, 9.18], [1.55, 8.69, 1.85], [0.37, 3.52, 5.23]], "Zr": [[6.75, 4.74, 5.78], [5.79, 3.32, 0.49], [2.19, 2.31, 1.19], [1.48, 5.11, 10.44], [1.63, 4.32, 7.51], [9.39, 5.14, 3.65], [1.1, 10.38, 10.51], [5.22, 10.41, 7.86], [10.21, 0.09, 7.92], [4.18, 2.76, 5.48]]}}, "density": {"method": "The volume that VASP's r²SCAN gave after the learned potential's quench.", "known_error": "Against 31 measured amorphous metals it was 3% high on average, and its root-mean-square error in a change was 9%.", "g_per_cm3": 6.73}}